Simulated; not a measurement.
{"material": "ZrO2 with Sb on 12.5% of the cation sites and compensating vacancies on 3.12% of the O sites, stress-free", "series": ["ZrO2 with 4 X on cation sites and 2 anion vacancies, in a cell of 32 formula units, stress-free: the element X changes", "Fluorite oxides with 4 Sb on cation sites and 2 anion vacancies, in a cell of 32 formula units, stress-free: the host changes", "ZrO2 with 2n Sb on cation sites and n anion vacancies, in a cell of 32 formula units, stress-free: the number n changes"], "method": "Plane-wave PAW DFT in our DFT code, with static nuclei, in a neutral periodic cell of 32 formula units, Zr28Sb4O62. Structures were searched with the learned potential PET-MAD, which also proposed the steps, and relaxed on r²SCAN+rVV10's forces at the k-point (¼, ¼, ¼). Values in r²SCAN, PBEsol and LDA are each relaxed again in that functional, on its own lattice, and HSE06's are single points on the r²SCAN+rVV10 structures. Energies, gaps and charges are taken on four k-points that include Γ, after a search for lower electronic states, which also tries spin in the main method, and in the others if the gap is narrow. A gap is between the last filled and the first empty level there, a defect's included. The smooth cutoff is centred at 570 eV, or 510 eV in HSE06. The cell's edges are free and its angles held. The polar phase's long axis is a, its polar and spacer layers alternate along b, and its polar axis is c. Space groups are those of the pure oxides. The starting state was tested for a plateau by relaxing its atoms further, towards 0.001 eV/Å, and then its cell if they moved, and any fall of over 0.5 meV per formula unit was kept. The reversed states and any minimum on a route weren't tested so. The cations are in one fixed quasi-random arrangement. Coordinations are Hoppe's effective ones, with their weighted bond lengths. The dopants' and vacancies' sites aren't searched again in the reversed state, so it can differ in energy. Uniform reversal is a climbing elastic band on which the rows of anions along c are held in step, as is the ions' net shift along a and b. The atoms are otherwise free. A barrier is its top over the starting state. That top wasn't tested for a second unstable direction, so a lower way may lie beside it. The polarisation is half the charge that a reversal moves along c, by Berry phases. Those phases, and the images' and the reversed state's energies, are at (¼, ¼, ¼). The steepest slope is the field along c at which the band's own path would run downhill throughout. Nothing is relaxed in a field, so it only estimates the intrinsic coercive field. Real films switch by nuclei and moving walls, at lower fields. The free path holds no atoms, and its barrier depends on the cell's size. It was searched with PET-MAD, on which its way between the saddles rests. The other methods have only the saddle that is highest in the main one.", "known_errors": ["The checks against measurements give mean differences, for r²SCAN+rVV10 unless another method is named. Our marks were set beforehand. A value's is in brackets, and changes between compositions or stresses have to be within 50% of their size, with 80% going the right way.", "The polarisation by the tetragonal route, against spontaneous ones inferred from Y-doped HfO2 films: 12% off on 3 values (mark 20%). This met our marks.", "That polarisation, against √3 times the remanent one of (111) HfO2 films with Ce, Y or Zr: 2.1 times as large on 5 values (mark 20%); the changes are 46% off; 2 of 2 go the right way. This missed our marks. A remanent value counts only the part of a film that is polar and switches.", "The steepest slope of a uniform reversal's energy against its polarisation, on the route where it's least, against the coercive fields along c of (111) HfO2 films with Ce, Y or Zr: 7.7 times as large on 5 values (mark 50%). This missed our marks. Films switch by nuclei and moving walls.", "Barriers have no measured values. Other dopants weren't checked, nor the effects of vacancies or strain.", "VASP's r²SCAN+rVV10 differs by 4% on 22 barriers (of 74 meV per formula unit on average).", "In undoped crystals, on 24 barriers (of 106 meV per formula unit on average), the differences from the RPA are 5% for r²SCAN+rVV10, 7% for r²SCAN, 5% for PBEsol, 9% for LDA and 12% for HSE06.", "The free path is searched twice, the second time harder, and the lower sound one is kept. ", "Our DFT code warns that the Berry phases' mesh is coarse, but 2×2×4 k-points changed 15 polarisations by 0.3% at most.", "Another quasi-random arrangement of the dopants changed 48 uniform barriers by 11% on average, and 37 meV per formula unit at most."], "doubts": ["Some of these results are doubtful; see the notes after them."], "starting_state": {"r²SCAN+rVV10": {"a_b_c_A": [5.341, 5.091, 5.112], "volume_per_cation_site_A3": 34.75, "by_element": {"Sb": {"coordination": 4.6, "bond_A": 2.14, "bader_charge_e": 2.01}, "Zr": {"coordination": 6.4, "bond_A": 2.136, "bader_charge_e": 2.68}, "O": {"coordination": 3.2, "bond_A": 2.136, "bader_charge_e": -1.34}}, "mean_anion_shifts_from_fluorite_A": {"tetragonal_along_a": 0.386, "polar_along_c": 0.233, "antipolar_along_c": 0.272}}, "gap_eV": {"r²SCAN+rVV10": 2.57, "HSE06": 3.31}}, "uniform_reversal": {"by the tetragonal structure": {"motion": "The threefold oxygens go back through their fluorite sites, and the same layers end polar.", "barrier_meV_per_formula_unit": {"r²SCAN+rVV10": 33.3, "r²SCAN": 34.6, "PBEsol": 32.7, "HSE06": 35.0}, "polarisation_uC_per_cm2": {"r²SCAN+rVV10": 36.2, "r²SCAN": 33.6, "PBEsol": 37.6}, "steepest_slope_as_a_field_there_and_back_MV_per_cm": {"r²SCAN+rVV10": [10.7, 4.0], "r²SCAN": [11.8, 4.3], "PBEsol": [10.8, 4.4]}, "reversed_state's_energy_meV_per_formula_unit": {"r²SCAN+rVV10": 25.7, "r²SCAN": 25.3, "PBEsol": 24.3}, "r²SCAN+rVV10": {"band": "It began as a straight one by the undistorted tetragonal structure, since a band by way of the relaxed tetragonal minimum was higher.", "anions'_mean_travel_against_the_cations_A": 0.431, "effective_charge_of_an_anion_over_that_travel_e": -1.88, "images": {"charge_switched_uC_per_cm2": [0.0, 4.8, 9.4, 15.0, 22.1, 30.2, 36.1, 41.9, 49.7, 58.1, 62.9, 67.9, 72.5], "energy_meV_per_formula_unit": [0.0, 4.8, 15.1, 23.4, 25.1, 23.0, 23.5, 24.2, 29.5, 33.4, 32.2, 28.2, 25.7], "largest_force_left_eV_per_A": 0.03}}, "top": {"r²SCAN+rVV10": {"a_b_c_A": [5.303, 5.111, 5.115], "volume_per_cation_site_A3": 34.65, "by_element": {"Sb": {"coordination": 4.2, "bond_A": 2.117, "bader_charge_e": 2.0}, "Zr": {"coordination": 6.2, "bond_A": 2.131, "bader_charge_e": 2.68}, "O": {"coordination": 3.1, "bond_A": 2.131, "bader_charge_e": -1.34}}, "mean_anion_shifts_from_fluorite_A": {"tetragonal_along_a": 0.339, "polar_along_c": -0.108, "antipolar_along_c": -0.124}}, "gap_eV": {"r²SCAN+rVV10": 2.57, "HSE06": 3.3}}}, "with the layers changing roles": {"motion": "The spacer layers turn polar as the polar ones turn into spacers. Halfway is the Pbcn structure, or the tetragonal one where the antipolar shift vanishes.", "barrier_meV_per_formula_unit": {"r²SCAN+rVV10": 39.7, "r²SCAN": 39.0, "PBEsol": 30.8, "HSE06": 39.0}, "polarisation_uC_per_cm2": {"r²SCAN+rVV10": 38.9, "r²SCAN": 35.7, "PBEsol": 38.8, "LDA": 42.6}, "steepest_slope_as_a_field_there_and_back_MV_per_cm": {"r²SCAN+rVV10": [8.5, 3.6], "r²SCAN": [7.7, 2.4], "PBEsol": [8.1, 2.7], "LDA": [7.7, 5.7]}, "reversed_state's_energy_meV_per_formula_unit": {"r²SCAN+rVV10": 33.8, "r²SCAN": 35.1, "PBEsol": 28.4, "LDA": 27.6}, "antipolar_shift_near_halfway_A": {"r²SCAN+rVV10": 0.1, "r²SCAN": 0.1, "PBEsol": 0.05, "LDA": 0.04}, "r²SCAN+rVV10": {"anions'_mean_travel_against_the_cations_A": 0.464, "effective_charge_of_an_anion_over_that_travel_e": -1.88, "images": {"charge_switched_uC_per_cm2": [0.0, -0.5, 0.7, 2.0, 4.4, 8.5, 14.4, 22.5, 32.6, 45.7, 57.3, 67.4, 77.8], "energy_meV_per_formula_unit": [0.0, 0.2, 0.1, 0.7, 3.0, 9.7, 20.0, 27.3, 26.8, 33.1, 38.6, 39.6, 33.8], "largest_force_left_eV_per_A": 0.06}}, "top": {"r²SCAN+rVV10": {"a_b_c_A": [5.291, 5.119, 5.131], "volume_per_cation_site_A3": 34.74, "by_element": {"Sb": {"coordination": 5.0, "bond_A": 2.173, "bader_charge_e": 2.02}, "Zr": {"coordination": 6.3, "bond_A": 2.136, "bader_charge_e": 2.69}, "O": {"coordination": 3.2, "bond_A": 2.14, "bader_charge_e": -1.34}}, "mean_anion_shifts_from_fluorite_A": {"tetragonal_along_a": 0.332, "polar_along_c": -0.162, "antipolar_along_c": 0.178}}, "gap_eV": {"r²SCAN+rVV10": 2.46, "HSE06": 3.2}}}, "across the cation planes": {"motion": "The threefold oxygens go on through a plane of cations, by the Pbcm structure. That moves charge the opposite way to the other two routes.", "barrier_meV_per_formula_unit": {"r²SCAN+rVV10": 158.4, "r²SCAN": 172.3, "PBEsol": 155.0, "LDA": 148.4, "HSE06": 192.6}, "polarisation_uC_per_cm2": {"r²SCAN+rVV10": 75.2, "r²SCAN": 77.0, "PBEsol": 74.3, "LDA": 74.1}, "steepest_slope_as_a_field_there_and_back_MV_per_cm": {"r²SCAN+rVV10": [14.2, 12.5], "r²SCAN": [15.0, 13.2], "PBEsol": [13.9, 12.7], "LDA": [13.9, 12.4]}, "reversed_state's_energy_meV_per_formula_unit": {"r²SCAN+rVV10": 30.9, "r²SCAN": 34.5, "PBEsol": 27.6, "LDA": 24.4}, "r²SCAN+rVV10": {"anions'_mean_travel_against_the_cations_A": 0.796, "effective_charge_of_an_anion_over_that_travel_e": -2.11, "images": {"charge_switched_uC_per_cm2": [0.0, 8.0, 19.4, 35.5, 56.0, 80.5, 99.9, 117.6, 131.8, 143.0, 150.3], "energy_meV_per_formula_unit": [0.0, 7.7, 37.1, 86.4, 137.9, 158.4, 140.5, 98.6, 61.2, 38.8, 30.9], "largest_force_left_eV_per_A": 0.05}}, "top": {"r²SCAN+rVV10": {"a_b_c_A": [5.339, 5.029, 5.03], "volume_per_cation_site_A3": 33.76, "by_element": {"Sb": {"coordination": 4.5, "bond_A": 2.138, "bader_charge_e": 1.99}, "Zr": {"coordination": 6.1, "bond_A": 2.132, "bader_charge_e": 2.67}, "O": {"coordination": 3.1, "bond_A": 2.122, "bader_charge_e": -1.33}}, "mean_anion_shifts_from_fluorite_A": {"tetragonal_along_a": 0.385, "polar_along_c": 0.646, "antipolar_along_c": 0.629}}, "gap_eV": {"r²SCAN+rVV10": 2.28, "HSE06": 2.98}}}}, "easiest_uniform_route": {"r²SCAN+rVV10": "by the tetragonal structure", "r²SCAN": "by the tetragonal structure", "PBEsol": "with the layers changing roles or by the tetragonal structure (within 2 meV)", "HSE06": "by the tetragonal structure"}, "lowest_free_path_found": {"search": "PET-MAD relaxed 14 paths, towards 3 reversed states. The one that was kept, by its r²SCAN+rVV10 top, began as the route by the tetragonal structure, taken as a moving front. It has 2 high summits in PET-MAD, of which r²SCAN+rVV10 refined 1.", "barrier_meV_per_formula_unit": {"r²SCAN+rVV10": 25.9, "r²SCAN": 25.8, "PBEsol": 25.1, "LDA": 25.1, "HSE06": 24.9}, "note": "Its rows of oxygen are in step at its top, as at a saddle of uniform reversal, though a single atom can lead the motion there. That top is lower than the bands above found.", "r²SCAN+rVV10": {"barrier_eV_per_cell": 0.83, "rows_of_oxygen_at_the_top": {"under a fifth of the way": 0, "on their way": 1, "over four fifths of the way": 7}}, "top": {"r²SCAN+rVV10": {"a_b_c_A": [5.33, 5.101, 5.115], "volume_per_cation_site_A3": 34.77, "by_element": {"Sb": {"coordination": 4.2, "bond_A": 2.112, "bader_charge_e": 1.99}, "Zr": {"coordination": 6.3, "bond_A": 2.133, "bader_charge_e": 2.68}, "O": {"coordination": 3.2, "bond_A": 2.133, "bader_charge_e": -1.34}}, "mean_anion_shifts_from_fluorite_A": {"tetragonal_along_a": 0.373, "polar_along_c": -0.184, "antipolar_along_c": -0.218}}, "gap_eV": {"r²SCAN+rVV10": 2.56, "HSE06": 3.26}}}, "changes": {"from": "ZrO2, stress-free", "the barrier to uniform reversal by the tetragonal structure, in meV per formula unit": {"r²SCAN+rVV10": -8.9, "r²SCAN": -6.2, "PBEsol": -8.8, "HSE06": -6.1, "methods_agree_on_the_sign": "yes among these, but there is no value in LDA"}, "the barrier to uniform reversal with the layers changing roles, in meV per formula unit": "Not compared, as the two cases' bands pass by different structures halfway.", "the barrier to uniform reversal across the cation planes, in meV per formula unit": {"r²SCAN+rVV10": 29.3, "r²SCAN": 29.9, "PBEsol": 20.2, "LDA": 17.7, "HSE06": 28.8, "methods_agree_on_the_sign": "yes"}, "the barrier on the lowest free path found, in meV per formula unit": {"r²SCAN+rVV10": -16.3, "r²SCAN": -15.0, "PBEsol": -16.5, "LDA": -13.2, "HSE06": -16.0, "methods_agree_on_the_sign": "yes"}, "the polarisation that reverses by the tetragonal structure, in μC/cm²": {"r²SCAN+rVV10": -17.5, "r²SCAN": -18.1, "PBEsol": -16.9, "methods_agree_on_the_sign": "yes among these, but there is no value in LDA"}, "the polarisation that reverses across the cation planes, in μC/cm²": {"r²SCAN+rVV10": 8.7, "r²SCAN": 9.2, "PBEsol": 8.1, "LDA": 8.0, "methods_agree_on_the_sign": "yes"}}, "r²SCAN+rVV10_structure_at_the_top_by_the_tetragonal_structure": {"cell_A": [[10.606, 0.0, 0.0], [0.0, 10.221, 0.0], [0.0, 0.0, 10.23]], "fractional_positions": {"Sb": "0.9815 0.9843 0.0250; 0.2719 0.4863 0.2598; 0.4884 0.5116 0.5324; 0.5223 0.7638 0.7648", "Zr": "0.9984 0.0068 0.5206; 0.9992 0.2427 0.2693; 0.0064 0.2472 0.7774; 0.9881 0.5017 0.0250; 0.0029 0.4966 0.5163; 0.0000 0.7439 0.2761; 0.0210 0.7476 0.7732; 0.2604 0.0156 0.2744; 0.2621 0.0001 0.7713; 0.2282 0.2298 0.0172; 0.2447 0.2527 0.5302; 0.2513 0.4944 0.7855; 0.2417 0.7397 0.0287; 0.2375 0.7609 0.5045; 0.4849 0.0116 0.0257; 0.4875 0.0051 0.5226; 0.5140 0.2438 0.2810; 0.5081 0.2540 0.7719; 0.5020 0.5129 0.0086; 0.5083 0.7424 0.2704; 0.7543 0.0107 0.2773; 0.7598 0.0081 0.7653; 0.7324 0.2448 0.0232; 0.7501 0.2516 0.5257; 0.7545 0.5028 0.2737; 0.7675 0.5089 0.7716; 0.7400 0.7433 0.0227; 0.7554 0.7592 0.5136", "O": "0.1414 0.1208 0.1584; 0.1053 0.1387 0.4032; 0.1515 0.1187 0.6446; 0.1148 0.1222 0.8914; 0.0789 0.3556 0.1273; 0.1655 0.3964 0.3980; 0.0963 0.3692 0.6410; 0.1532 0.3658 0.8928; 0.1475 0.6078 0.1632; 0.0890 0.6473 0.4189; 0.1949 0.6309 0.6519; 0.1045 0.6159 0.9018; 0.0750 0.8304 0.1095; 0.1501 0.8838 0.3691; 0.0926 0.8644 0.6224; 0.1764 0.8541 0.8706; 0.3857 0.1532 0.1458; 0.3578 0.1395 0.3984; 0.4005 0.1340 0.6473; 0.3528 0.1316 0.8968; 0.4273 0.3888 0.3898; 0.3429 0.3816 0.6419; 0.4055 0.3819 0.8878; 0.4015 0.6385 0.1361; 0.3358 0.6343 0.3759; 0.3494 0.6192 0.9041; 0.3230 0.9038 0.1182; 0.4072 0.8861 0.3740; 0.3409 0.8909 0.6174; 0.4243 0.9015 0.8676; 0.6312 0.1142 0.1466; 0.6074 0.1065 0.3965; 0.6511 0.1335 0.6505; 0.5986 0.1228 0.8972; 0.5637 0.3642 0.1291; 0.6751 0.3435 0.3645; 0.5947 0.3736 0.6224; 0.6573 0.3713 0.8786; 0.6459 0.6185 0.1464; 0.6009 0.6025 0.3910; 0.6811 0.6354 0.6457; 0.6142 0.6209 0.8962; 0.5732 0.8555 0.1138; 0.6608 0.8513 0.3630; 0.6029 0.8828 0.6205; 0.6693 0.8584 0.8649; 0.8676 0.1501 0.1604; 0.8566 0.1273 0.4052; 0.9035 0.1344 0.6469; 0.8447 0.1444 0.8896; 0.8221 0.3998 0.1131; 0.9150 0.3896 0.3715; 0.8454 0.3901 0.6236; 0.9143 0.3948 0.8715; 0.8923 0.6325 0.1493; 0.8514 0.6289 0.3969; 0.9284 0.6251 0.6514; 0.8580 0.6367 0.8992; 0.8259 0.8924 0.1248; 0.9048 0.8871 0.3774; 0.8465 0.8948 0.6225; 0.9154 0.8890 0.8660"}}, "notes_on_the_results": {"doubts": ["In LDA, the reversed state of the route by the tetragonal structure relaxed to a structure nearer to the tetragonal phase. It ended 0.20 Å rms from the pure tetragonal phase, with 0 atoms over 0.7 Å from its sites, and 10% of the way to the antipolar phase.", "The free path reaches the same state as the route by the tetragonal structure over a lower top whose rows are also in step, so that band's barrier may be only an upper bound. The rest of the free path needn't be uniform, though."]}, "run_times": ["tighter r²SCAN+rVV10 relaxations of the phases in our DFT code, 12 runs (94 atoms): 50 to 392 s each on 8 vCPUs (AMD EPYC, Intel Xeon).", "one route's r²SCAN+rVV10 relaxations and elastic bands in our DFT code, with starts and steps from PET-MAD, 4 runs (94 atoms): 1,035 to 4,357 s each on 8 vCPUs (AMD EPYC, Intel Xeon).", "a search for paths with PET-MAD, and its r²SCAN+rVV10 saddles in our DFT code, 2 runs (94 atoms): 1,477 to 1,996 s each on 16 vCPUs (Intel Xeon).", "r²SCAN+rVV10 single points in our DFT code, with a search for lower electronic states and Bader charges (94 atoms): 3,202 s on 8 vCPUs (Intel Xeon).", "the phases, bands and saddle relaxed again in r²SCAN, in our DFT code, with steps from PET-MAD (94 atoms): 3,833 s on 8 vCPUs (Intel Xeon).", "tighter r²SCAN relaxations of the phases in our DFT code (94 atoms): 219 s on 8 vCPUs (AMD EPYC).", "r²SCAN single points in our DFT code, with a search for lower electronic states (94 atoms): 905 s on 8 vCPUs (Intel Xeon).", "the phases, bands and saddle relaxed again in PBEsol, in our DFT code, with steps from PET-MAD (94 atoms): 1,948 s on 8 vCPUs (Intel Xeon).", "tighter PBEsol relaxations of the phases in our DFT code (94 atoms): 138 s on 8 vCPUs (AMD EPYC).", "PBEsol single points in our DFT code, with a search for lower electronic states (94 atoms): 142 s on 8 vCPUs (AMD EPYC).", "the phases, bands and saddle relaxed again in LDA, in our DFT code, with steps from PET-MAD (94 atoms): 1,781 s on 8 vCPUs (Intel Xeon).", "tighter LDA relaxations of the phases in our DFT code (94 atoms): 127 s on 8 vCPUs (AMD EPYC).", "LDA single points in our DFT code, with a search for lower electronic states (94 atoms): 110 s on 8 vCPUs (AMD EPYC).", "HSE06 single points in our DFT code, with a search for lower electronic states (94 atoms): 1,943 s on 16 vCPUs (AMD EPYC).", "r²SCAN+rVV10 single points in our DFT code, with a search for lower electronic states and Berry phases (94 atoms): 746 s on 16 vCPUs (AMD EPYC).", "r²SCAN single points in our DFT code, with a search for lower electronic states and Berry phases (94 atoms): 2,262 s on 8 vCPUs (Intel Xeon).", "PBEsol single points in our DFT code, with a search for lower electronic states and Berry phases (94 atoms): 752 s on 8 vCPUs (Intel Xeon).", "LDA single points in our DFT code, with a search for lower electronic states and Berry phases (94 atoms): 382 s on 8 vCPUs (Intel Xeon).", "r²SCAN+rVV10 single points in our DFT code, with a search for lower electronic states, 2 runs (94 atoms): 139 to 145 s each on 16 vCPUs (Intel Xeon).", "HSE06 single points in our DFT code, with a search for lower electronic states (94 atoms): 13 s on one H100."]}